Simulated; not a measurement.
{"formula": "Cu5Cr2O10", "space_group": "P-1", "property": "surface energy and work function", "of": {"face": "(1 0 0)", "termination": "Cu, with O at 0.14 Å beneath it as cut"}, "method": {"name": "r²SCAN on a slab", "program": "dft", "known_error": "In our r²SCAN tests on four faces of Fe and Ni, work functions were 0.25 to 1.0 eV too low, and Fe's mean surface energy matched measurement; other magnets' are untested."}, "notes": ["The slab was started in the crystal's magnetic order, and no other was tried at the face.", "The surface stress is rough: in our test on one face of a metal, it went from 0.8 to 1.9 N/m with the mesh and the thickness.", "The moments are sizes, for each element's outermost atoms, however deep those lie. Each is within a sphere whose radius is about 0.4 of its atom's shortest bond, so a change in that bond at the face changes the value by that alone.", "The cut breaks 14.4 Cu–O (1.93 to 2.09 Å) bonds per nm², for the two new faces together.", "The slab's atoms weren't shaken in DFT, so any distortion that orders the orbitals at the face may have been missed. In our tests with a U on six faces whose ions have a choice of orbitals, shaking lowered two surface energies, by 12 and 23%.", "The slab is bare and stoichiometric. A learned potential (PET-OMat) chose its cut and starting positions, from which r²SCAN relaxed it. A reconstruction may have been missed, and no other thickness was tried.", "The remaining notes are on the crystal's structure and ground state.", "r²SCAN binds monovalent Cu in oxides too weakly against divalent Cu and the metal, by about 0.1 eV for each Cu atom in our test against measurement. So it makes Cu₂O unstable against CuO and Cu, though the real one is stable.", "Without a U, r²SCAN can turn an insulating oxide or halide with moments into a metal.", "r²SCAN can give a metal moments that are too large, or that the real one lacks, and can choose the wrong order."], "caution": "Some of these results are doubtful; see the notes after them.", "values": {"surface_energy_J_per_m2": 0.53, "work_function_eV": 5.55, "tensile_surface_stress_averaged_over_directions_N_per_m": 0.2, "outer_atoms_move_out_from_slab_middle_A": {"Cu": -0.66}, "moment_within_spheres_of_topmost_atoms_μB": {"Cu": 0.29}, "their_moment_within_spheres_in_the_crystal_μB": {"Cu": 0.52}}, "structure": {"cell": {"a": 5.302, "b": 5.317, "c": 7.865, "alpha": 90.94, "beta": 98.05, "gamma": 111.22}, "sites": [["Cu", "1a", 0, 0, 0], ["Cu", "2i", 0.232, 0.1307, 0.6541], ["Cu", "2i", 0.4214, 0.7228, 0.9304], ["Cr", "2i", 0.1463, 0.4661, 0.2905], ["O", "2i", 0.0969, 0.2096, 0.4173], ["O", "2i", 0.1425, 0.4687, 0.7595], ["O", "2i", 0.2449, 0.3802, 0.1071], ["O", "2i", 0.3035, 0.0297, 0.8906], ["O", "2i", 0.3925, 0.7357, 0.3838]], "relaxed_in": "r²SCAN", "starting_structure": "a calculated one from the Open Quantum Materials Database", "slab": {"atoms": 51, "thickness_A": 14.6, "surface_cell": {"a": 5.32, "b": 7.86, "gamma": 90.9}}}, "ground_state": {"method": "r²SCAN", "program": "dft", "energy_above_hull_meV_per_atom": 49, "magnetic_order": "ferromagnetic", "kind_of_order_is_decided_in_this_method": false}, "notes_on_the_results": {"notes": ["In r²SCAN+U (U = 1 eV on Cr) the crystal is a metal. Here it's relaxed and cut without the U, which our slabs keep only for closed shells, or for magnets with a clear gap. The slab's d or f electrons may still have settled in other orbitals than the crystal's, which isn't checked directly.", "The remaining notes are on the crystal's structure and ground state.", "The magnetic order is undecided, since the lowest states are too close to rank with confidence."]}, "run_times": {"this_property": ["The learned potential PET-OMat, first guess at the structure, which DFT may not use (17 atoms): 13 s on 4 vCPUs (AMD EPYC).", "The learned potential PET-OMat, screening and relaxations of candidate slabs, 4 runs: from 76 s (at most 96 atoms, 1 face) to 5.8 min (at most 96 atoms, 15 faces) on 16 vCPUs (Intel Xeon), summing to 12 min.", "r²SCAN relaxation in a fixed cell, 3 runs (spin-polarised, cell with vacuum): from 93 s (51 atoms, 35 k-points, 6 steps) to 5.2 min (34 atoms, 49 k-points, 8 steps) on 16 vCPUs, summing to 9.5 min.", "r²SCAN single point, 6 runs (spin-polarised): from 79 s (17 atoms, 1,078 k-points) to 6.0 min (51 atoms, 77 k-points, cell with vacuum) on 16 vCPUs, summing to 20 min.", "r²SCAN single point with band energies (34 atoms, 121 k-points, bands at 38 k-points, spin-polarised, cell with vacuum): 7.1 min on 16 vCPUs (Intel Xeon).", "Together these used 13 vCPU-hours.", "These runs were for 3 cuts of its faces together."]}}